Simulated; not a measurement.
{"formula": "BaIr2AsP", "space_group": "I4mm", "property": "electric field gradients and quadrupole couplings", "method": {"name": "r²SCAN", "program": "dft", "known_error": "These runs use's own PAW data, which differ from the ground state's."}, "notes": ["The gradients are for atoms at rest. Vzz is the tensor's principal value of largest size. A coupling is the size of eQVzz/h, for the isotope's tabulated quadrupole moment Q (Stone, IAEA, INDC(NDS)-0833, 2021).", "Spin–orbit coupling is left out, which can move the gradients at and beside Ir. In our tests it moved some heavy elements' by next to nothing, and Bi's in Bi₂Se₃ by over half."], "caution": "Some of these results are doubtful; see the notes after them.", "structure": {"cell": {"a": 4.007, "c": 12.931}, "sites": [["Ba", "2a", 0, 0, 0], ["Ir", "4b", 0, 0.5, 0.2368], ["As", "2a", 0, 0, 0.3499], ["P", "2a", 0, 0, 0.6434]], "relaxed_in": "r²SCAN", "starting_structure": "a calculated one from the Open Quantum Materials Database"}, "values": {"sites": {"Ba": {"Vzz_1e21_V_per_m2": -7.9, "asymmetry": 0.0, "isotope": "137Ba", "quadrupole_coupling_size_MHz": 45.1, "highest_NQR_line_MHz": 22.5}, "Ir": {"Vzz_1e21_V_per_m2": -5.74, "asymmetry": 0.61, "Vzz_axis": "at right angles to c", "isotope": "191Ir", "quadrupole_coupling_size_MHz": 113, "highest_NQR_line_MHz": 60.1}, "As": {"Vzz_1e21_V_per_m2": -5.21, "asymmetry": 0.0, "isotope": "75As", "quadrupole_coupling_size_MHz": 39.2, "highest_NQR_line_MHz": 19.6}, "P": {"Vzz_1e21_V_per_m2": -3.68, "asymmetry": 0.0}}}, "ground_state": {"method": "r²SCAN", "program": "dft", "energy_above_hull_meV_per_atom": 6, "magnetic_order": "none"}, "notes_on_the_results": {"notes": ["By Löwdin's projections in the DFT code, Ir's d orbitals hold 8.06 electrons, and dxy + dx²−y² − (dxz + dyz)/2 − dz² is +0.11, with z along the axis of Vzz. These counts move charge from anions to cations, so they compare only between sites with like neighbours, and to about 0.03 electron. A positive imbalance makes Vzz more positive, but uneven p orbitals, which aren't counted, often outweigh it.", "The gradient at Ir is less sure than the known error says.", "At Ba, As and P, a coarser mesh of k-points may change the gradient by up to a quarter, or by 0.04 × 10²¹ V/m² where it is small."]}, "run_times": {"this_property": ["r²SCAN single point with electric field gradients (5 atoms, 4,000 k-points): 94 s on 4 vCPUs (Intel Xeon).", "r²SCAN single point with electric field gradients on a coarser k-mesh as a check (5 atoms, 1,944 k-points): 31 s on 4 vCPUs (Intel Xeon).", "r²SCAN single point (5 atoms, 864 k-points): 23 s on 4 vCPUs (AMD EPYC).", "Together these used 9.9 vCPU-minutes."]}}